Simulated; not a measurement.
{"subject": "A step of wet etching: the Si–Si bond of Si(OH)₃–Si(SiH₃)₂GeH₃, attacked in water by peracetic acid, as an oxidant, with 3 further water molecules", "context": "The cluster is a free molecule that stands for one site of SiGe, with no lattice to hold it. The etchant is met in mixtures of HF, H₂O₂ and acetic acid. Clusters and etchants are crossed systematically, so this needn't be a workable etch, and one step's rate isn't a film's etch rate.", "cluster_smiles": "O[Si:1](O)(O)[Si:2]([SiH3])([SiH3])[GeH3]", "etchant_smiles": "[OH:3][O:4]C(C)=O", "numbered_atoms": "1 is the centre, 2 leaves it, and 3 or an atom like it attacks, and parts from 4. Protons on N, O, S and halogens are free to move, so the names are of the starting forms.", "total_charge": 0, "method": {"search": "A learned potential (OrbMol-v2), with a correction for the solvent that we fitted to DFT, searched at random for the complexes, intermediates and saddles, with protons passing directly or by way of the other molecules. It kept only paths on which the named etchant breaks the named bond, though a water may bind the centre too, and which leave the cluster's other bonds whole. So an attack by another of the molecules, on another bond or on a capping group may be faster. Most of that search ran on a quicker network that we taught to copy the potential, which then refined the lowest. All structures are closed shells, so no path by way of radicals, or of the solid's own electrons and holes, was searched.", "structures_and_vibrations": "B3LYP-D4 in PySCF, in a C-PCM continuum of water with SMD's radii (but at least 2 Å for metals), then converged the lowest candidates, followed each saddle downhill to both its ends by relaxations in short steps, and gave the vibrations, by differences of its forces. Its basis is def2-SVP on H to F, and def2-TZVP on heavier atoms without the main groups' f functions, with diffuse functions on N, chalcogens and halogens. Every structure, vibration and energy here is from DFT or beyond. ", "energies": "Final energies are single points by PySCF, in the def2-TZVPD basis with density fitting, in SMD's continuum of water at 25 °C, with SMD18's radii for Br and I and at least 2 Å for each metal. Elements past Kr have def2's scalar-relativistic core potentials, and there is no other relativity, no spin–orbit coupling and no counterpoise correction. The second continuum is C-PCM, with 1.2 times the van der Waals radii (1.32 Å for H, and at least 2.4 Å for metals) and no surface tensions. The values in a vacuum are on the same structures. There most ions with two or more negative charges don't bind their last electrons, which only the basis holds in. CCSD(T) is a composite estimate of its basis limit in a vacuum, with ωB97M-V's solvation energy added: Hartree–Fock in quadruple zeta, MP2's correlation extrapolated from triple and quadruple zeta (both by PySCF), and Psi4's DLPNO-CCSD(T) less its local MP2 in triple zeta, with its normal cut-offs, but for a tight one on pairs and looser ones on triples. The bases are jun-cc-pV(n+d)Z for H, B to F and Al to Cl, cc-pwCVnZ for the d block, and aug-cc-pwCVnZ less its highest diffuse shell for the heavier p block, with core potentials from Cu on. The d block's outer cores and the heavier p block's d shells are correlated, and other cores are frozen. On 14 small reactions of ours, the local approximation was 0.014 eV (0.6% of their mean size) from canonical CCSD(T) on average, and at most 0.04 eV (3%), and bound every complex a little too weakly.", "charges_and_bond_orders": "Charges, Wiberg's bond orders (both in intrinsic atomic orbitals) and frontier levels are ωB97M-V's in SMD. Atoms are numbered by their lines in that point's own structure, and angles are in degrees.", "free_energies": "A free energy adds to each method's energy the zero-point and thermal terms of a rigid rotor and harmonic oscillator, with Grimme's free-rotor entropy for soft modes, at 1 mol/L. Each state is the lowest arrangement that was found for it, with no symmetry number or entropy of conformers, so values are for one bond. Changes of conformer and of hydrogen bonds, the moves of protons away from an intermediate's centre or within the reactants' and products' complexes, and a metal's uptake of water are all taken to be fast.", "barriers_and_rates": "The barrier is the largest rise in free energy along the path, from the separate reactants, their complex, or any intermediate that is reached before that rise's top. B3LYP-D4, with estimated thermal terms, judges which minima off the path are so reached. But where such a minimum seemed deep enough to raise the barrier, and its way in lay within about 30 kJ/mol of that top, ωB97M-V at 25 °C settles it for all methods. Every method's barrier is along the path that is lowest by ωB97M-V, which needn't be its own lowest. Rates are Eyring's, with no tunnelling or recrossing. The continuum is that of pure water at 25 °C at every temperature, which is a rough stand-in for a hot or concentrated bath, and its own entropy is counted in the energy. Bringing molecules together costs a gas's entropy here, so a barrier from the separate reactants probably grows too fast with temperature, by roughly 15 kJ/mol in 100 K, and these rates give no reliable activation energy."}, "known_errors": "These calculations missed their check against measurements, in every method. On 31 measured rates of molecules in water, ωB97M-V's barriers are 13 kJ/mol (17%) off on average, which is over a hundredfold in rate. It orders 49 of 53 clearly different pairs of molecules' rates rightly, but its differences are about as far off as the measured ones are large. Against 19 etch rates of Si, Ge and their compounds, each taken as one site's barrier, it's 27 kJ/mol (30%) off, and orders only 16 of 21 clear pairs rightly, so it doesn't predict selectivities. Its 22 activation energies are 30 kJ/mol (51%) too low on average. No molecule tested an oxidation, fluoride's attack on Si, or any bond of Si or Ge but Si–O, and nothing tested HfO₂, ZrO₂, a low-k film or any III–V compound but AlN. For Si–Si and Si–H bonds, ωB97M-V's barriers are 4 kJ/mol (5%) off on average against five etch rates of silicon, in baths with no oxidant. In our oxidations by peroxides, ωB97M-V is on average 14 kJ/mol (about 12% of the barrier) above CCSD(T) at 100 highest saddles whose O–O is over 1.7 Å, by up to 49, but on average level with it at 292 shorter ones. So a barrier with a long O–O is probably too high, and its choice between two mechanisms with unlike O–O lengths is unreliable. The products' complex is the lowest oxidised form that was found, which may lie further steps beyond the last saddle. In our own tests, three new searches in place of the one, with an earlier and less thorough way of following them up, moved 102 barriers by 4 kJ/mol (6%) on average, 13 of them by over 10, and by at most 26. Converging and vibrating the structures again in a triple-zeta basis on every atom moved 21 smaller cases' barriers by 1.2 kJ/mol (1.4%) on average, and by at most 4. The forces leave out the grid's response. Adding it, on a finer grid, moved 34 structures' free energies by 0.3 kJ/mol on average (0.4% of a typical barrier), and by at most 3.", "separate_reactants": {"about": "The zero of every level is the cluster alone at 1 mol/L, and the etchant together with its waters at 1 mol/L, each in the continuum.", "cluster": {"centre": "Si2", "centre's_charge": 1.59, "centre's_neighbours": [{"atoms": "Si2–Si5", "group": "Si(Ge)(Si)(Si), which leaves", "length_ang": 2.332, "bond_order": 0.88, "charge": -0.25}, {"atoms": "Si2–O1", "group": "OH", "length_ang": 1.649, "bond_order": 0.74, "charge": -0.91, "hydrogen_bonds_accepted": 0, "angle_from_the_leaving_atom": 113}, {"atoms": "Si2–O3", "group": "OH", "length_ang": 1.649, "bond_order": 0.74, "charge": -0.91, "hydrogen_bonds_accepted": 0, "angle_from_the_leaving_atom": 114}, {"atoms": "Si2–O4", "group": "OH", "length_ang": 1.649, "bond_order": 0.76, "charge": -0.91, "hydrogen_bonds_accepted": 0, "angle_from_the_leaving_atom": 106}], "highest_filled_eV": -9.617, "lowest_empty_eV": 0.72}, "etchant_with_its_waters": {"molecules": "C₂H₄O₃ + 3 H₂O", "highest_filled_eV": -11.032}}, "mechanism": "oxidation in several steps", "lowest_path_found": [{"point": "the reactants' complex", "molecules": "GeSi₄H₁₂O₃ + C₂H₄O₃ + 3 H₂O", "free_energy_at_25_C_kJ_per_mol": {"ωB97M-V": 10.8, "PBE0-D3(BJ)": 5.6, "r²SCAN-D4": 7.8, "LC-ωPBE-D3(BJ)": 9.6, "ωB97M-V in C-PCM": 21.0}, "energy_without_thermal_terms_by_ωB97M-V_kJ_per_mol": -54.5, "centre": "Si2", "centre's_charge": 1.6, "centre's_neighbours": [{"atoms": "Si2–Si5", "group": "Si(Ge)(Si)(Si), which leaves", "length_ang": 2.34, "bond_order": 0.86, "charge": -0.27}, {"atoms": "Si2–O1", "group": "OH", "length_ang": 1.643, "bond_order": 0.76, "charge": -0.9, "hydrogen_bonds_accepted": 1, "angle_from_the_leaving_atom": 111}, {"atoms": "Si2–O3", "group": "OH", "length_ang": 1.643, "bond_order": 0.76, "charge": -0.92, "hydrogen_bonds_accepted": 0, "angle_from_the_leaving_atom": 112}, {"atoms": "Si2–O4", "group": "OH", "length_ang": 1.65, "bond_order": 0.73, "charge": -0.89, "hydrogen_bonds_accepted": 1, "angle_from_the_leaving_atom": 111}]}, {"point": "saddle 1", "what": "Between the two ends of its descents, Si2–O9 forms and H37 moves from O9 to O16.", "unstable_mode_per_cm": "168i", "that_mode_mostly_changes": ["Si2–O9", "O9–H37", "O16–H37"], "free_energy_at_25_C_kJ_per_mol": {"ωB97M-V": 68.5, "PBE0-D3(BJ)": 68.7, "r²SCAN-D4": 57.3, "LC-ωPBE-D3(BJ)": 72.8, "ωB97M-V in C-PCM": 78.2}, "energy_without_thermal_terms_by_ωB97M-V_kJ_per_mol": 4.7, "centre": "Si2", "centre's_charge": 1.56, "centre's_neighbours": [{"atoms": "Si2–Si5", "group": "Si(Ge)(Si)(Si), which leaves", "length_ang": 2.352, "bond_order": 0.84, "charge": -0.23}, {"atoms": "Si2–O1", "group": "OH", "length_ang": 1.655, "bond_order": 0.75, "charge": -0.92, "hydrogen_bonds_accepted": 0, "angle_from_the_leaving_atom": 116}, {"atoms": "Si2–O3", "group": "OH", "length_ang": 1.679, "bond_order": 0.69, "charge": -0.87, "hydrogen_bonds_accepted": 1, "angle_from_the_leaving_atom": 120}, {"atoms": "Si2–O4", "group": "OH", "length_ang": 1.697, "bond_order": 0.66, "charge": -0.94, "hydrogen_bonds_accepted": 0, "angle_from_the_leaving_atom": 101}, {"atoms": "Si2–O9", "group": "O(O)", "length_ang": 2.267, "bond_order": 0.23, "charge": -0.49, "hydrogen_bonds_accepted": 1, "angle_from_the_leaving_atom": 79}], "other_changing_bonds": [{"atoms": "O9–H37", "length_ang": 1.364, "bond_order": 0.29}, {"atoms": "O16–H37", "length_ang": 1.097, "bond_order": 0.55}]}, {"point": "intermediate 1", "what": "an adduct", "molecules": "GeSi₄C₂H₁₅O₆⁻ + H₃O⁺ + 2 H₂O", "free_energy_at_25_C_kJ_per_mol": {"ωB97M-V": 59.3, "PBE0-D3(BJ)": 56.7, "r²SCAN-D4": 45.3, "LC-ωPBE-D3(BJ)": 65.2, "ωB97M-V in C-PCM": 68.9}, "energy_without_thermal_terms_by_ωB97M-V_kJ_per_mol": -12.7, "centre": "Si2", "centre's_charge": 1.57, "centre's_neighbours": [{"atoms": "Si2–Si5", "group": "Si(Ge)(Si)(Si), which leaves", "length_ang": 2.378, "bond_order": 0.78, "charge": -0.22}, {"atoms": "Si2–O1", "group": "OH", "length_ang": 1.77, "bond_order": 0.53, "charge": -0.85, "hydrogen_bonds_accepted": 1, "angle_from_the_leaving_atom": 91}, {"atoms": "Si2–O3", "group": "OH", "length_ang": 1.69, "bond_order": 0.67, "charge": -0.88, "hydrogen_bonds_accepted": 1, "angle_from_the_leaving_atom": 117}, {"atoms": "Si2–O4", "group": "OH", "length_ang": 1.68, "bond_order": 0.72, "charge": -0.91, "hydrogen_bonds_accepted": 0, "angle_from_the_leaving_atom": 128}, {"atoms": "Si2–O9", "group": "O(O)", "length_ang": 1.85, "bond_order": 0.49, "charge": -0.54, "hydrogen_bonds_accepted": 0, "angle_from_the_leaving_atom": 79}]}, {"point": "saddle 2", "what": "Between the two ends of its descents, H29 moves from O15 to O1.", "unstable_mode_per_cm": "542i", "that_mode_mostly_changes": ["O1–H29", "O15–H29"], "free_energy_at_25_C_kJ_per_mol": {"ωB97M-V": 48.5, "PBE0-D3(BJ)": 45.7, "r²SCAN-D4": 35.0, "LC-ωPBE-D3(BJ)": 52.4, "ωB97M-V in C-PCM": 56.0}, "energy_without_thermal_terms_by_ωB97M-V_kJ_per_mol": -12.0, "note": "By ωB97M-V, with the thermal terms, it lies under a neighbouring minimum, and so is no barrier from that side.", "centre": "Si2", "centre's_charge": 1.56, "centre's_neighbours": [{"atoms": "Si2–Si5", "group": "Si(Ge)(Si)(Si), which leaves", "length_ang": 2.369, "bond_order": 0.8, "charge": -0.22}, {"atoms": "Si2–O1", "group": "OH", "length_ang": 1.819, "bond_order": 0.47, "charge": -0.79, "hydrogen_bonds_accepted": 1, "angle_from_the_leaving_atom": 91}, {"atoms": "Si2–O3", "group": "OH", "length_ang": 1.683, "bond_order": 0.69, "charge": -0.89, "hydrogen_bonds_accepted": 1, "angle_from_the_leaving_atom": 118}, {"atoms": "Si2–O4", "group": "OH", "length_ang": 1.675, "bond_order": 0.72, "charge": -0.91, "hydrogen_bonds_accepted": 0, "angle_from_the_leaving_atom": 126}, {"atoms": "Si2–O9", "group": "O(O)", "length_ang": 1.834, "bond_order": 0.51, "charge": -0.54, "hydrogen_bonds_accepted": 0, "angle_from_the_leaving_atom": 82}], "other_changing_bonds": [{"atoms": "O1–H29", "length_ang": 1.219, "bond_order": 0.41}, {"atoms": "O15–H29", "length_ang": 1.193, "bond_order": 0.43}], "other_imaginary_modes_counted_as_real_per_cm": ["67i"]}, {"point": "intermediate 2", "what": "an adduct", "molecules": "GeSi₄C₂H₁₆O₆ + 3 H₂O", "free_energy_at_25_C_kJ_per_mol": {"ωB97M-V": 41.1, "PBE0-D3(BJ)": 42.7, "r²SCAN-D4": 33.1, "LC-ωPBE-D3(BJ)": 46.6, "ωB97M-V in C-PCM": 51.0}, "energy_without_thermal_terms_by_ωB97M-V_kJ_per_mol": -29.1, "centre": "Si2", "centre's_charge": 1.55, "centre's_neighbours": [{"atoms": "Si2–Si5", "group": "Si(Ge)(Si)(Si), which leaves", "length_ang": 2.367, "bond_order": 0.81, "charge": -0.23}, {"atoms": "Si2–O1", "group": "OH₂", "length_ang": 1.867, "bond_order": 0.41, "charge": -0.72, "hydrogen_bonds_accepted": 0, "angle_from_the_leaving_atom": 95}, {"atoms": "Si2–O3", "group": "OH", "length_ang": 1.676, "bond_order": 0.7, "charge": -0.88, "hydrogen_bonds_accepted": 1, "angle_from_the_leaving_atom": 118}, {"atoms": "Si2–O4", "group": "OH", "length_ang": 1.668, "bond_order": 0.73, "charge": -0.91, "hydrogen_bonds_accepted": 0, "angle_from_the_leaving_atom": 124}, {"atoms": "Si2–O9", "group": "O(O)", "length_ang": 1.819, "bond_order": 0.52, "charge": -0.54, "hydrogen_bonds_accepted": 0, "angle_from_the_leaving_atom": 82}]}, {"point": "saddle 3", "what": "Between the two ends of its descents, Si5–O9 forms, Si2–Si5 breaks, O9–O10 breaks and H29 moves from O1 to O15.", "unstable_mode_per_cm": "427i", "that_mode_mostly_changes": ["O9–O10", "Si5–O9"], "free_energy_at_25_C_kJ_per_mol": {"ωB97M-V": 65.7, "PBE0-D3(BJ)": 55.0, "r²SCAN-D4": 26.4, "LC-ωPBE-D3(BJ)": 83.5, "ωB97M-V in C-PCM": 74.7}, "energy_without_thermal_terms_by_ωB97M-V_kJ_per_mol": -1.9, "centre": "Si2", "centre's_charge": 1.62, "centre's_neighbours": [{"atoms": "Si2–Si5", "group": "Si(Ge)(Si)(Si), which leaves", "length_ang": 2.429, "bond_order": 0.67, "charge": -0.18}, {"atoms": "Si2–O1", "group": "OH₂", "length_ang": 1.821, "bond_order": 0.45, "charge": -0.72, "hydrogen_bonds_accepted": 0, "angle_from_the_leaving_atom": 95}, {"atoms": "Si2–O3", "group": "OH", "length_ang": 1.667, "bond_order": 0.71, "charge": -0.89, "hydrogen_bonds_accepted": 1, "angle_from_the_leaving_atom": 116}, {"atoms": "Si2–O4", "group": "OH", "length_ang": 1.664, "bond_order": 0.73, "charge": -0.91, "hydrogen_bonds_accepted": 0, "angle_from_the_leaving_atom": 127}, {"atoms": "Si2–O9", "group": "O(O)", "length_ang": 1.751, "bond_order": 0.6, "charge": -0.55, "hydrogen_bonds_accepted": 0, "angle_from_the_leaving_atom": 71}], "other_changing_bonds": [{"atoms": "O1–H29", "length_ang": 1.027, "bond_order": 0.64}, {"atoms": "Si5–O9", "length_ang": 2.499, "bond_order": 0.15}, {"atoms": "O9–O10", "length_ang": 1.634, "bond_order": 0.73}, {"atoms": "O15–H29", "length_ang": 1.531, "bond_order": 0.19}]}, {"point": "the products' complex", "molecules": "GeSi₄H₁₂O₄ + C₂H₄O₂ + 3 H₂O", "free_energy_at_25_C_kJ_per_mol": {"ωB97M-V": -506.8, "PBE0-D3(BJ)": -484.8, "r²SCAN-D4": -494.9, "LC-ωPBE-D3(BJ)": -496.7, "ωB97M-V in C-PCM": -497.1}, "energy_without_thermal_terms_by_ωB97M-V_kJ_per_mol": -580.6, "centre": "Si2", "centre's_charge": 1.93, "centre's_neighbours": [{"atoms": "Si2–Si5", "group": "Si(Ge)(O)(Si)(Si), which leaves", "length_ang": 3.08, "bond_order": 0, "charge": 0.51}, {"atoms": "Si2–O1", "group": "OH", "length_ang": 1.637, "bond_order": 0.74, "charge": -0.91, "hydrogen_bonds_accepted": 0}, {"atoms": "Si2–O3", "group": "OH", "length_ang": 1.622, "bond_order": 0.79, "charge": -0.94, "hydrogen_bonds_accepted": 0}, {"atoms": "Si2–O4", "group": "OH", "length_ang": 1.621, "bond_order": 0.78, "charge": -0.94, "hydrogen_bonds_accepted": 0}, {"atoms": "Si2–O9", "group": "O(Si)", "length_ang": 1.653, "bond_order": 0.68, "charge": -0.99, "hydrogen_bonds_accepted": 1}]}], "barrier": {"at_25_C_kJ_per_mol": {"ωB97M-V": 68.5, "PBE0-D3(BJ)": 68.7, "r²SCAN-D4": 57.3, "LC-ωPBE-D3(BJ)": 83.5, "ωB97M-V in C-PCM": 78.2}, "range_over_the_methods_kJ_per_mol": 26.2, "that_range_as_percent_of_ωB97M-V's_barrier": 38, "by_ωB97M-V_it_runs": "from the separate reactants to saddle 1", "its_parts_by_ωB97M-V_kJ_per_mol": {"energy_in_a_vacuum": 19.5, "the_continuum": -14.8, "zero_point_energy": 5.1, "thermal_enthalpy": -2.3, "minus_T_times_entropy": 60.9}, "the_same_rise_by_the_structures'_B3LYP-D4_kJ_per_mol": 68.0}, "rates": [{"celsius": 25, "barrier_by_ωB97M-V_kJ_per_mol": 68.5, "log10_of_the_rate_per_second_with_1_mol_per_L_of_etchant": {"ωB97M-V": 0.8, "PBE0-D3(BJ)": 0.7, "r²SCAN-D4": 2.8, "LC-ωPBE-D3(BJ)": -1.8, "ωB97M-V in C-PCM": -0.9}, "log10_of_the_dilute_rate_constant_from_the_separate_reactants_by_ωB97M-V_L_per_mol_s": 0.8}, {"celsius": 80, "barrier_by_ωB97M-V_kJ_per_mol": 80.1, "log10_of_the_rate_per_second_with_1_mol_per_L_of_etchant": {"ωB97M-V": 1.0, "PBE0-D3(BJ)": 1.0, "r²SCAN-D4": 2.7, "LC-ωPBE-D3(BJ)": -1.2, "ωB97M-V in C-PCM": -0.4}}], "net_reaction": {"about": "That bond's reaction with the neutral reagent, between separate molecules in the continuum with no explicit water, each at 1 mol/L but for water, which is pure. The path's own products may differ from these, as by taking up water. Against eight measured equilibria, ωB97M-V's net reactions are 28 kJ/mol (109%) too favourable for the four in which HF replaces a borate's OH, and 6 (47%) off on average for the rest.", "smiles": "CC(=O)OO + O[Si](O)(O)[Si]([SiH3])([SiH3])[GeH3] >> CC(=O)O + O[Si](O)(O)O[Si]([SiH3])([SiH3])[GeH3]", "free_energy_at_25_C_kJ_per_mol": {"ωB97M-V": -516.2, "PBE0-D3(BJ)": -488.5, "r²SCAN-D4": -496.0, "LC-ωPBE-D3(BJ)": -505.7, "CCSD(T)": -523.2, "ωB97M-V in C-PCM": -513.2}, "energy_without_thermal_terms_by_ωB97M-V_kJ_per_mol": -521.1}, "other_saddles_or_held_points": {"about": "These are the structures' own B3LYP-D4 energies, with no thermal terms, above the reactants' complex. None is on the paths above.", "list": [{"between": ["the reactants' complex", "intermediate 2"], "is_a_saddle": true, "energy_kJ_per_mol": 82.0, "changing_bonds_ang": ["O–H 1.07", "Si–O 2.54", "O–H 1.93", "O–H 1.41"]}]}, "starts_in_the_search": 6991, "series": ["Si(OH)₃ bound to a larger piece of Si or SiGe, in which what changes is the group that leaves", "Si(OH)₃–Si(SiH₃)₂GeH₃ with each etchant"], "structures_ang": {"the separate cluster": ["O -0.072 -0.999 -2.744", "Si -0.601 0.188 -1.729", "O -2.232 0.014 -1.905", "O -0.088 1.682 -2.201", "Si 0.145 -0.071 0.465", "Si -0.817 1.595 1.802", "Si 2.479 0.127 0.483", "Ge -0.511 -2.241 1.233", "H 0.883 -1.128 -2.843", "H -2.814 0.622 -1.426", "H -0.296 1.999 -3.095", "H -0.419 1.421 3.224", "H -0.378 2.942 1.352", "H -2.300 1.531 1.718", "H 3.085 -0.851 -0.460", "H 2.890 1.495 0.069", "H 3.021 -0.135 1.843", "H -2.045 -2.389 1.180", "H 0.118 -3.336 0.347", "H -0.048 -2.464 2.687"], "the reactants' complex": ["O -1.016 -0.948 -2.264", "Si 0.035 -0.690 -1.028", "O 1.563 -0.923 -1.586", "O -0.215 -1.872 0.096", "Si -0.254 1.436 -0.094", "Si 0.817 3.039 -1.424", "Si -2.537 1.925 0.080", "Ge 0.749 1.483 2.082", "O 1.889 -3.236 0.852", "O 2.397 -2.520 1.980", "C 3.206 -1.486 1.651", "C 3.858 -0.926 2.876", "O 3.379 -1.103 0.512", "O -2.644 -2.055 1.111", "O -3.594 -1.674 -1.424", "O -1.724 1.024 -3.914", "H -1.237 -0.201 -2.889", "H 1.042 -2.738 0.624", "H -1.107 -1.946 0.553", "H 2.271 2.738 -1.507", "H 0.267 3.058 -2.806", "H 0.656 4.400 -0.845", "H -3.215 0.964 0.991", "H -3.194 1.850 -1.253", "H -2.737 3.296 0.621", "H 2.253 1.805 1.975", "H 0.089 2.568 2.958", "H 0.592 0.123 2.792", "H -2.711 -1.476 -1.810", "H 3.969 0.159 2.758", "H 4.860 -1.380 2.955", "H 3.289 -1.164 3.784", "H 2.266 -1.036 -0.908", "H -2.871 -1.275 1.640", "H -3.884 -2.489 -1.861", "H -3.117 -1.929 0.249", "H -2.389 1.551 -3.442", "H -1.000 1.647 -4.086"], "saddle 1": ["O -2.524 0.515 1.066", "Si -0.946 0.421 1.556", "O -0.003 1.803 1.423", "O -1.176 0.556 3.231", "Si 0.038 -1.710 1.408", "Si 2.298 -1.655 2.022", "Si -0.254 -2.850 -0.619", "Ge -1.042 -3.071 3.065", "O -0.484 0.302 -0.660", "O -0.801 1.455 -1.479", "C -2.027 1.418 -2.010", "C -2.238 2.547 -2.973", "O -2.855 0.565 -1.730", "O 2.557 1.991 0.489", "O 1.767 1.411 -3.719", "O 1.877 0.299 -1.343", "H 1.882 0.740 -2.250", "H -0.012 2.330 2.239", "H -1.868 0.001 3.618", "H 2.786 -3.025 2.341", "H 2.475 -0.815 3.238", "H 3.165 -1.102 0.950", "H 0.634 -2.368 -1.707", "H -1.665 -2.744 -1.076", "H 0.039 -4.297 -0.415", "H -2.579 -3.002 2.928", "H -0.677 -2.614 4.494", "H -0.620 -4.549 2.918", "H -2.690 0.362 0.115", "H -2.327 2.117 -3.983", "H -3.186 3.049 -2.731", "H -1.409 3.265 -2.955", "H 2.626 1.618 -4.123", "H 3.168 1.650 1.160", "H 2.284 0.951 -0.679", "H 1.300 2.261 -3.680", "H 0.829 0.239 -1.027", "H 1.657 1.940 0.899"], "intermediate 1": ["O -0.591 -0.227 -2.068", "Si 0.766 -0.175 -0.932", "O 0.491 -1.738 -0.350", "O 1.848 -0.085 -2.215", "Si -0.238 1.616 0.268", "Si 1.294 3.041 1.314", "Si -1.557 2.934 -1.147", "Ge -1.589 0.700 2.018", "O 2.077 0.177 0.325", "O 3.366 -0.541 0.211", "C 3.447 -1.644 0.963", "C 4.840 -2.200 0.970", "O 2.499 -2.118 1.569", "O -1.890 -2.936 -0.009", "O -2.852 -1.173 -1.597", "O -4.650 0.363 -0.492", "H -0.358 -0.585 -2.939", "H 1.048 -1.954 0.425", "H 2.779 -0.018 -1.961", "H 2.383 3.446 0.383", "H 0.634 4.295 1.780", "H 1.917 2.407 2.507", "H -2.719 2.195 -1.704", "H -0.747 3.431 -2.294", "H -2.088 4.128 -0.432", "H -0.691 0.001 3.063", "H -2.400 1.790 2.756", "H -2.593 -0.350 1.498", "H -1.927 -0.699 -1.785", "H 5.296 -1.948 1.941", "H 5.456 -1.778 0.166", "H 4.788 -3.294 0.886", "H -0.973 -2.563 -0.116", "H -1.859 -3.826 -0.391", "H -2.609 -1.924 -0.943", "H -3.507 -0.542 -1.151", "H -4.393 0.571 0.422", "H -4.696 1.224 -0.937"], "saddle 2": ["O -0.664 -0.293 -1.948", "Si 0.777 -0.186 -0.843", "O 0.555 -1.767 -0.308", "O 1.729 0.004 -2.207", "Si -0.243 1.558 0.395", "Si 1.264 2.838 1.644", "Si -1.400 2.986 -1.056", "Ge -1.813 0.644 1.956", "O 2.151 0.159 0.322", "O 3.439 -0.512 0.073", "C 3.608 -1.647 0.764", "C 5.011 -2.160 0.632", "O 2.722 -2.176 1.417", "O -1.824 -2.853 0.480", "O -2.762 -1.395 -1.505", "O -4.772 0.298 -1.028", "H -0.440 -0.464 -2.877", "H 1.172 -2.004 0.413", "H 2.672 0.141 -2.035", "H 2.384 3.342 0.804", "H 0.583 4.029 2.229", "H 1.841 2.064 2.775", "H -2.641 2.349 -1.574", "H -0.557 3.353 -2.227", "H -1.795 4.249 -0.374", "H -1.165 -0.504 2.763", "H -2.275 1.719 2.966", "H -3.070 0.082 1.266", "H -1.734 -0.826 -1.710", "H 5.538 -1.938 1.575", "H 5.546 -1.683 -0.198", "H 4.982 -3.250 0.501", "H -0.931 -2.483 0.261", "H -2.026 -2.514 1.365", "H -2.584 -1.959 -0.695", "H -3.498 -0.752 -1.294", "H -4.424 1.198 -0.918", "H -5.355 0.354 -1.803"], "intermediate 2": ["O -1.073 -0.506 -1.720", "Si 0.430 -0.316 -0.629", "O 0.090 -1.837 -0.011", "O 1.302 -0.218 -2.047", "Si -0.419 1.558 0.543", "Si -1.531 0.780 2.453", "Si 1.283 2.987 1.277", "Ge -1.978 2.856 -0.729", "O 1.858 -0.025 0.459", "O 3.055 -0.846 0.233", "C 3.132 -1.922 1.031", "C 4.473 -2.582 0.920", "O 2.219 -2.291 1.751", "O -1.315 0.967 -3.883", "O -3.428 -0.904 -0.722", "O -2.333 -2.806 0.854", "H -1.146 0.081 -2.534", "H 0.676 -2.071 0.738", "H 2.237 0.004 -1.931", "H -2.799 0.088 2.102", "H -0.674 -0.176 3.203", "H -1.869 1.906 3.367", "H 2.023 2.415 2.433", "H 0.720 4.297 1.712", "H 2.259 3.264 0.189", "H -3.214 2.032 -1.145", "H -2.469 4.064 0.100", "H -1.325 3.414 -2.015", "H -2.001 -0.623 -1.320", "H 4.338 -3.672 0.934", "H 5.061 -2.293 1.806", "H 5.011 -2.267 0.017", "H -0.639 0.736 -4.541", "H -1.160 1.905 -3.687", "H -3.189 -1.619 -0.077", "H -3.708 -0.147 -0.184", "H -1.443 -2.526 0.530", "H -2.454 -3.709 0.521"], "saddle 3": ["O -1.175 -0.477 -1.732", "Si 0.363 -0.411 -0.759", "O 0.002 -1.881 -0.061", "O 1.202 -0.441 -2.196", "Si -0.290 1.558 0.504", "Si -1.380 0.773 2.422", "Si 1.451 2.959 1.188", "Ge -1.842 2.878 -0.765", "O 1.690 0.048 0.285", "O 3.067 -0.830 0.259", "C 3.058 -1.845 1.098", "C 4.425 -2.459 1.262", "O 2.061 -2.249 1.692", "O -1.426 0.904 -3.920", "O -3.477 -0.837 -0.681", "O -2.423 -2.812 0.820", "H -1.252 0.079 -2.575", "H 0.625 -2.089 0.674", "H 2.150 -0.262 -2.107", "H -2.650 0.078 2.085", "H -0.507 -0.182 3.156", "H -1.709 1.896 3.344", "H 2.225 2.349 2.301", "H 0.938 4.274 1.663", "H 2.383 3.225 0.060", "H -3.127 2.095 -1.100", "H -2.242 4.138 0.037", "H -1.212 3.354 -2.094", "H -2.101 -0.580 -1.300", "H 4.324 -3.552 1.299", "H 4.830 -2.113 2.227", "H 5.112 -2.159 0.461", "H -0.759 0.647 -4.577", "H -1.260 1.846 -3.751", "H -3.248 -1.580 -0.063", "H -3.724 -0.089 -0.115", "H -1.527 -2.551 0.493", "H -2.575 -3.702 0.467"], "the products' complex": ["O -0.813 -1.682 3.411", "Si -0.378 -0.419 2.465", "O 0.868 0.350 3.164", "O -1.745 0.441 2.326", "Si -0.570 -1.900 -0.228", "Si 1.130 -2.721 -1.628", "Si -1.687 -3.736 0.733", "Ge -2.149 -0.626 -1.505", "O 0.119 -0.951 0.981", "O 0.610 2.439 -0.408", "C 0.926 2.149 -1.568", "C 0.341 2.834 -2.764", "O 1.828 1.237 -1.843", "O -1.935 2.489 0.626", "O 2.207 2.215 1.800", "O 2.696 -0.075 0.234", "H -0.127 -2.297 3.710", "H 1.358 1.073 2.687", "H -1.805 1.201 1.682", "H 2.202 -3.372 -0.830", "H 1.737 -1.660 -2.470", "H 0.514 -3.739 -2.520", "H -2.132 -4.632 -0.369", "H -2.885 -3.311 1.501", "H -0.787 -4.507 1.632", "H -3.320 -0.144 -0.625", "H -2.724 -1.528 -2.618", "H -1.499 0.601 -2.169", "H 1.858 -0.441 0.590", "H 0.213 2.130 -3.597", "H 1.051 3.616 -3.085", "H -0.612 3.309 -2.503", "H -2.560 2.240 -0.072", "H -1.065 2.559 0.173", "H 1.648 2.392 1.006", "H 2.383 3.074 2.213", "H 2.927 0.626 0.874", "H 2.176 0.765 -1.007"]}, "run_times": ["search by a learned potential (OrbMol-v2) plus a model of solvation (38 atoms): 1,066 s on 32 vCPUs (Intel Xeon).", "convergence of saddles, with the descents to their ends, by B3LYP-D4 in C-PCM water, in PySCF, 4 runs (38 atoms): 1,343 to 2,620 s each on 16 vCPUs (AMD EPYC, Intel Xeon).", "relaxation of the lowest candidates by B3LYP-D4 in C-PCM water, in PySCF, 4 runs (38 atoms): 1,029 to 1,361 s each on 16 vCPUs (AMD EPYC, Intel Xeon).", "vibrations by B3LYP-D4 in C-PCM water, in PySCF, 14 runs (38 atoms): 1,007 to 1,869 s each on 32 vCPUs (AMD EPYC, Intel Xeon).", "def2-TZVPD single points in PySCF, in four functionals in SMD water, and in ωB97M-V also in C-PCM and a vacuum, 9 runs (38 atoms): 740 to 1,417 s each on 16 vCPUs (AMD EPYC, Intel Xeon).", "search by a learned potential (OrbMol-v2) plus a model of solvation, 3 runs (18 to 21 atoms): 290 to 634 s each on 16 vCPUs (AMD EPYC).", "relaxation of the lowest candidates by B3LYP-D4 in C-PCM water, in PySCF, 2 runs (20 to 21 atoms): 330 to 369 s each on 8 vCPUs (AMD EPYC, Intel Xeon).", "vibrations by B3LYP-D4 in C-PCM water, in PySCF, 3 runs (18 to 21 atoms): 214 to 599 s each on 16 vCPUs (AMD EPYC, Intel Xeon).", "relaxation of the lowest candidates by B3LYP-D4 in C-PCM water, in PySCF, 3 runs (8 to 18 atoms): 30 to 246 s each on 4 vCPUs (AMD EPYC).", "search by a learned potential (OrbMol-v2) plus a model of solvation, 2 runs (8 to 9 atoms): 22 to 279 s each on 4 vCPUs (AMD EPYC).", "vibrations by B3LYP-D4 in C-PCM water, in PySCF, 2 runs (8 to 9 atoms): 50 to 58 s each on 4 vCPUs (AMD EPYC).", "def2-TZVPD single points in PySCF, in four functionals in SMD water, and in ωB97M-V also in C-PCM and a vacuum, 5 runs (8 to 21 atoms): 44 to 636 s each on 4 vCPUs (AMD EPYC)."]}